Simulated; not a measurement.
{"formula": "HgCdS2", "space_group": "I-42d", "property": "Bader charges", "method": {"name": "r²SCAN+rVV10, with Bader's analysis of the density", "program": "our DFT code", "known_error": "In our tests on over 100 crystals, our DFT code's and VASP's mean charges of an element differed by 0.01 e in the median, and by about 0.3 e at most, in perchlorates, where our DFT code's match a calculation with all the electrons."}, "notes": ["A Bader charge is not an oxidation state: in a salt it's usually smaller, and in an alloy it also counts how the atoms share the space.", "Our own script averages the atoms' charges, and gives any maximum of the density on a bond between two like atoms of a non-metal or metalloid to those atoms.", "The values leave out spin–orbit coupling.", "The remaining notes are on the crystal's structure and ground state.", "Without spin–orbit coupling, a narrow gap in r²SCAN+rVV10 of a compound of Sb, Te, Hg or Tl can be too wide as well as too narrow."], "structure": {"cell": {"a": 5.866, "c": 11.767}, "sites": [["Hg", "4a", 0, 0, 0], ["Cd", "4b", 0, 0, 0.5], ["S", "8d", 0.2535, 0.25, 0.125]], "relaxed_in": "r²SCAN+rVV10", "starting_structure": "a calculated one from the Alexandria database"}, "values": {"mean_charges_e": {"Hg": 0.59, "Cd": 0.93, "S": -0.76}, "mean_basin_volumes_Å3": {"Hg": 25.1, "Cd": 20.5, "S": 27.8}}, "ground_state": {"method": "r²SCAN+rVV10", "program": "our DFT code", "energy_above_hull_meV_per_atom": 26, "magnetic_order": "none"}, "run_times": {"this_property": ["Our DFT code, r²SCAN+rVV10 single point with Bader charges (8 atoms, 200 k-points): 23 s on 4 vCPUs (AMD EPYC)."]}}